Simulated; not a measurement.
{"formula": "Sc8CoCu2", "space_group": "C2/m", "property": "surface energy and work function", "of": {"face": "(0 0 1)", "termination": "Sc, with Sc at 0.79 Å and Cu at 0.88 Å beneath it as cut"}, "method": {"name": "r²SCAN on a slab", "program": "dft", "known_error": "In our r²SCAN tests on four faces of Fe and Ni, work functions were 0.25 to 1.0 eV too low, and Fe's mean surface energy matched measurement; other magnets' are untested."}, "notes": ["The slab was started in the crystal's magnetic order, and no other was tried at the face.", "The surface stress is rough: in our test on one face of a metal, it went from 0.8 to 1.9 N/m with the mesh and the thickness.", "The moments are sizes, for each element's outermost atoms, however deep those lie. Each is within a sphere whose radius is about 0.4 of its atom's shortest bond, so a change in that bond at the face changes the value by that alone.", "The cut breaks 32.1 Sc–Sc (3.12 to 3.57 Å) and 16.1 Sc–Cu (2.56 to 2.97 Å) bonds per nm², for the two new faces together.", "The slab is bare and stoichiometric. A learned potential (PET-OMat) chose its cut and starting positions, from which r²SCAN relaxed it. A reconstruction may have been missed, and no other thickness was tried.", "The remaining notes are on the crystal's structure and ground state.", "r²SCAN puts the magnetic metals Cr, Fe and Co too low in energy beside many of their compounds, so one that has been made can seem unstable, most of all where that element is among its competing phases.", "r²SCAN can give a metal moments that are too large, or that the real one lacks, and can choose the wrong order."], "structure": {"cell": {"a": 15.764, "b": 4.738, "c": 6.216, "beta": 108.69}, "sites": [["Sc", "4i", 0.0935, 0, 0.442], ["Sc", "4i", 0.1663, 0, 0.9716], ["Sc", "4i", 0.3041, 0, 0.6929], ["Sc", "4i", 0.47, 0, 0.2084], ["Co", "2a", 0, 0, 0], ["Cu", "4i", 0.3173, 0, 0.2922]], "relaxed_in": "r²SCAN", "starting_structure": "a calculated one from the Alexandria database", "slab": {"atoms": 22, "thickness_A": 11.8, "surface_cell": {"a": 4.74, "b": 8.23, "gamma": 73.3}}}, "values": {"surface_energy_J_per_m2": 1.56, "work_function_eV": 3.38, "tensile_surface_stress_averaged_over_directions_N_per_m": 1.1, "outer_atoms_move_out_from_slab_middle_A": {"Sc": -0.19}, "moment_within_spheres_of_topmost_atoms_μB": {"Co": 0.99}, "their_moment_within_spheres_in_the_crystal_μB": {"Co": 1.14}}, "ground_state": {"method": "r²SCAN", "program": "dft", "energy_above_hull_meV_per_atom": 2, "magnetic_order": "ferromagnetic"}, "run_times": {"this_property": ["The learned potential PET-OMat, first guess at the structure, which DFT may not use (11 atoms): 8 s on 4 vCPUs (Intel Xeon).", "The learned potential PET-OMat, screening and relaxations of candidate slabs, 4 runs (at most 96 atoms): from 24 s (1 face) to 6.7 min (15 faces) on 16 vCPUs, summing to 8.7 min.", "r²SCAN relaxation in a fixed cell, 5 runs (spin-polarised, cell with vacuum, 5 steps): from 2.9 min (55 atoms, 18 k-points) to 5.2 min (22 atoms, 64 k-points) on 16 vCPUs, summing to 18 min.", "r²SCAN single point (55 atoms, 36 k-points, spin-polarised, cell with vacuum): 14 s on one H100 GPU.", "r²SCAN single point, 5 runs (spin-polarised): from 2.6 min (22 atoms, 84 k-points, cell with vacuum) to 6.2 min (11 atoms, 1,008 k-points) on 16 vCPUs, summing to 19 min.", "Together these used 12 vCPU-hours and 14 s of an H100.", "These runs were for 3 cuts of its faces together."]}}